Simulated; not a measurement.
{"formula": "CsLiOs2O8", "space_group": "C2/m", "property": "Bader charges", "method": {"name": "r²SCAN, with Bader's analysis of the density", "program": "our DFT code", "known_error": "In our tests on over 100 crystals, our DFT code's and VASP's mean charges of an element differed by 0.01 e in the median, and by about 0.3 e at most, in perchlorates, where our DFT code's match a calculation with all the electrons."}, "notes": ["A Bader charge is not an oxidation state: in a salt it's usually smaller, and in an alloy it also counts how the atoms share the space.", "Our own script averages the atoms' charges, and gives any maximum of the density on a bond between two like atoms of a non-metal or metalloid to those atoms.", "The values leave out spin–orbit coupling.", "The remaining notes are on the crystal's structure and ground state.", "r²SCAN can choose the wrong magnetic order, or give one to a crystal that really has none."], "caution": "The crystal's structure or ground state is in some doubt; see the notes after the results.", "values": {"mean_charges_e": {"Cs": 0.93, "Li": 0.92, "Os": 2.59, "O": -0.88}, "mean_basin_volumes_Å3": {"Cs": 35.7, "Li": 3.1, "Os": 13.7, "O": 17.5}}, "structure": {"cell": {"a": 8.433, "b": 5.96, "c": 8.622, "beta": 96.85}, "sites": [["Cs", "2a", 0, 0, 0], ["Li", "2c", 0, 0, 0.5], ["Os", "4i", 0.3879, 0, 0.6919], ["O", "4i", 0.2446, 0, 0.5309], ["O", "4i", 0.3353, 0, 0.8814], ["O", "8j", 0.007, 0.2494, 0.3198]], "relaxed_in": "r²SCAN", "starting_structure": "a calculated one from the Alexandria database"}, "ground_state": {"method": "r²SCAN", "program": "our DFT code", "energy_above_hull_meV_per_atom": 26, "magnetic_order": "antiferromagnetic"}, "notes_on_the_results": {"notes": ["The basins leave out 4% of the cell, where the density is under 0.001 electrons per bohr³.", "The remaining notes are on the crystal's structure and ground state.", "In r²SCAN, a gap as narrow as this crystal's is often half the real one, or less."]}, "run_times": {"this_property": ["Our DFT code, r²SCAN single point with Bader charges (24 atoms, 120 k-points, spin-polarised): 93 s on 16 vCPUs (Intel Xeon)."]}}